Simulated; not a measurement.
{"formula": "Mg2VN3", "space_group": "Cmc2_1", "property": "point defect", "of": {"defect": "V vacancy"}, "method": {"name": "HSE06 supercell at one k-point, with the atoms held where r²SCAN left them after a search in PBEsol, and corrected for its size", "program": "VASP 6.6.1, with our DFT code for the band gap and the permittivities, and pydefect 0.10.1 for the correction"}, "notes": ["Charges from +3 to −5 were calculated, in a supercell of 72 atoms whose images lie 9.8 Å apart. There, at one mean-value k-point, away from Γ, VASP relaxed 60 defect structures with PBEsol, and then, with r²SCAN, the best at each charge that the defect held. A relaxation stops, often at its first step in the second functional, once it is predicted to gain under 4 meV more in the first or 8 meV in the second, and that gain is counted. One that runs out of steps may have up to 50 meV left. The size correction (after Kumagai and Oba) uses a static permittivity of 10.4 to 14.4 by axis.", "The remaining notes are on the crystal's structure and ground state.", "The gap in r²SCAN is typically 20 to 30% too narrow, by our tests."], "caution": "Some of these results are doubtful; see the notes after them.", "structure": {"cell": {"a": 9.849, "b": 5.788, "c": 5.05}, "sites": [["Mg", "8b", 0.1648, 0.1661, 0], ["V", "4a", 0, 0.3361, 0.4943], ["N", "4a", 0, 0.3641, 0.1296], ["N", "8b", 0.1484, 0.1839, 0.5824]], "relaxed_in": "r²SCAN", "starting_structure": "a calculated one from the Materials Project"}, "values": {"host_band_gap_eV": 3.06, "stable_charges": [3, 1, 0, -1, -3], "further_charges_may_be_stable": true, "transition_levels": [{"charges": "+3/+1", "above_valence_band_eV": 0.69, "below_conduction_band_eV": 2.36}, {"charges": "+1/0", "above_valence_band_eV": 2.16, "below_conduction_band_eV": 0.89}, {"charges": "0/-1", "above_valence_band_eV": 2.87, "below_conduction_band_eV": 0.19}, {"charges": "-1/-3", "above_valence_band_eV": 2.87, "below_conduction_band_eV": 0.19}]}, "ground_state": {"method": "r²SCAN", "program": "our DFT code", "energy_above_hull_meV_per_atom": 0, "magnetic_order": "none"}, "notes_on_the_results": {"notes": ["VASP then ran HSE06 on eight of the defect's structures and on the perfect cell, with the atoms held. Those are the states that were stable in r²SCAN or might become so, and the hybrid hasn't tested any other charge. The valence-band top is the perfect cell's highest level, moved by r²SCAN's step from its k-point to the true top, and the gap of 3.1 eV is HSE06's by our DFT code.", "As the Fermi level rises through the gap, the defect's charge goes from +3 to +1, then 0, then −1, then −3. (+3/+1) lies 0.69 eV above the valence-band top and 2.36 eV below the conduction-band bottom. It takes more than one electron at once, but there the charge +2 lies 0.07 eV higher, so near that a negative U isn't shown. (+1/0) lies 2.16 eV above the valence-band top and 0.89 eV below the conduction-band bottom. (0/−1) lies 2.87 eV above the valence-band top and 0.19 eV below the conduction-band bottom. (−1/−3) lies 2.87 eV above the valence-band top and 0.19 eV below the conduction-band bottom. It takes more than one electron at once (negative U), and there the charge −2 lies 0.61 eV higher.", "Counting from the valence-band top, the study from r²SCAN's energies, in the same gap, has (+3/+1) at 0.60 eV; (+1/0) at 2.10 eV; (0/−3) at 2.74 eV.", "At a charge of −3, with two unpaired electrons and 87% of the atoms' spin on two N, its 4 nearest N (at first 1.76 to 1.86 Å away) move about 0.25 Å outwards. At a charge of −1, one N atom nearby moves 1.0 Å, and then has 1 N at 1.28 Å, while one other N atom moves 0.9 Å. At a charge of 0, with one unpaired electron and 68% of the atoms' spin on one V and one N, one N atom nearby moves 1.7 Å, into the empty site, and then has 2 N at 1.39 Å. At a charge of +1, one N atom nearby moves 1.8 Å, into the empty site, and then has 2 N at 1.32 to 1.36 Å. At a charge of +3, one N atom nearby moves 2.4 Å, into the empty site, and then has 3 N at 1.34 to 1.42 Å.", "At a charge of +1, HSE06 leaves a force of 1.2 eV/Å, net of any in the perfect cell, on an atom, so that state might gain up to some tenths of an eV by relaxing.", "At a charge of −3 or above, the vacancy's holes can bond the anions around it in many ways. So further starting structures brought those anions together, or moved one towards the empty site. The most promising new structures, if any, were also relaxed in r²SCAN, and count where it finds them clearly lower. A still lower one isn't ruled out. That near the conduction-band bottom, and at so high a charge, (−1/−3) may not lie in the gap at all, given the error of the correction for the cell's size.", "Each charge's spin was chosen at a k-point that splits degenerate levels, and in PBEsol unless another came close there, so a higher one may be the true one. At a charge of +3 it has in effect become N on V's site beside a vacancy of N. No barrier to that change was calculated, so a plain vacancy may persist, with other levels. Only the nearest neighbours are listed, so longer bonds may be left out.", "The study in r²SCAN has these doubts, which the hybrid hasn't tested. With the Fermi level at the conduction-band bottom, Mg on V's site and a distant vacancy of Mg together cost 3.4 eV less, so there this vacancy may turn into such a pair.", "HSE06 often makes so wide a gap too narrow, by a few tenths of an eV or, in the widest, by over 2 eV, so levels may lie further from one edge or both than is given, and one just inside the true gap may be missed."], "on_the_method": {"known_error": "This sort of defect wasn't checked systematically, but donors' levels deeper than 0.1 eV were 0.3 eV from measured ones on average, and anion vacancies' 0.5 eV."}}, "run_times": {"this_property": ["Our DFT code, r²SCAN single point (12 atoms, 72 k-points): 5 s on 4 vCPUs (Intel Xeon 6975P-C).", "Our DFT code, HSE06 single point with band energies (12 atoms, 64 k-points, bands at 4 k-points): 47 s on 16 vCPUs (Intel Xeon).", "Our DFT code, r²SCAN single point with band energies (12 atoms, 126 k-points, bands at 4 k-points): 15 s on 4 vCPUs (Intel Xeon).", "Our DFT code, r²SCAN DFPT Γ-point phonons, permittivity and Born charges with their ground state (12 atoms, 96 k-points, further k-points of its own for the field's response): 87 s on 4 vCPUs (Intel Xeon Platinum 8175M).", "pydefect, finite-size charge corrections, 75 runs: 2 to 3 s each on 4 vCPUs, summing to 2.7 min.", "Its runs, timed or not, include those on the perfect crystal, and the semilocal search for the defect's structures."]}}